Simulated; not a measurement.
{"formula": "Ag5ZnF8", "space_group": "I-4", "property": "relaxed structure and formation energy", "method": {"name": "r²SCAN", "program": "dft", "known_error": "On oxides and halides in our tests, it missed measured formation enthalpies by 0.07 eV per atom and volumes by 1% on average. Its competing phases and elements may have used any of our builds. Put on one zero, their energies agreed within 0.13 meV per atom in nine of ten, but about one magnetic run in fifty ended in another state."}, "notes": ["The hull is built from a list of measured and predicted phases of these elements, in the same method. Most of those were relaxed by a learned potential and then loosely by DFT, which in a few left the potential's cell as it was.", "In our tests the cohesive energies of 22 transition metals missed by 0.4 eV per atom on average, and a compound carries its elements' errors in proportion.", "A label such as Ag1 counts that element's sites, in the structure's order.", "The formation energy is relative to fcc Ag, hcp Zn and F₂ molecules.", "Our list of phases has no other structure of this formula, so none was compared.", "r²SCAN can choose the wrong magnetic order, or give one to a crystal that really has none."], "caution": "Some of these results are doubtful; see the notes after them.", "structure": {"cell": {"a": 6.774, "c": 7.94}, "sites": [["Ag", "2a", 0, 0, 0], ["Ag", "8g", 0.0806, 0.2524, 0.6359], ["Zn", "2c", 0, 0.5, 0.25], ["F", "8g", 0.057, 0.2222, 0.3083], ["F", "8g", 0.0584, 0.3071, 0.9744]], "relaxed_in": "r²SCAN", "before_relaxation": {"source": "a calculated one from the Alexandria database", "space_group": "I-4", "cell": {"a": 7.559, "c": 7.421}, "sites": [["Ag", "2a", 0, 0, 0], ["Ag", "8g", 0.1712, 0.2646, 0.6251], ["Zn", "2c", 0, 0.5, 0.25], ["F", "8g", 0.0335, 0.2495, 0.324], ["F", "8g", 0.0668, 0.302, 0.9235]]}}, "values": {"formation_energy_eV_per_atom": -1.485, "energy_above_hull_meV_per_atom": 26, "cohesive_energy_eV_per_atom": 3.12, "band_gap_eV": 0.5, "gap_is_direct": false, "least_direct_gap_eV": 0.77, "density_g_per_cm3": 6.9, "volume_Å3_per_atom": 13.01, "magnetic_order": "ferromagnetic", "kind_of_order_is_decided_in_this_method": false, "net_moment_μB_per_formula_unit": 1.0, "dimensions_of_bonding": 3, "is_polar": false, "nearest_neighbours_Å": {"Zn–F": 1.98, "Ag–F": 2.13}, "neighbours": {"Ag1": "8 F (4 at 2.13 and 4 at 2.90 Å) [AgF₄ square]", "Ag2": "8 F at 2.35 to 2.82 Å and 2 Ag at 3.08 Å", "Zn": "8 F (4 at 1.98 and 4 at 2.58 Å)", "F1": "1 Zn at 1.98 Å and 5 Ag at 2.35 to 2.90 Å", "F2": "5 Ag (3 at 2.13 to 2.42 and 2 at 2.72 to 2.79 Å) and 1 Zn at 2.58 Å"}, "shortest_distances_of_other_pairs_Å": {"Ag–Zn": 3.44}, "lowest_mixture_of_other_formulas": [{"formula": "Ag3F4", "space_group": "I-42d", "share_of_atoms": 0.5, "formation_energy_eV_per_atom": -1.241, "structure_is_by_analogy": true}, {"formula": "Ag2ZnF4", "space_group": "Pbam", "share_of_atoms": 0.5, "formation_energy_eV_per_atom": -1.78, "structure_is_from": "OQMD"}], "energy_above_that_mixture_meV_per_atom": 26}, "notes_on_the_results": {"notes": ["DFT reaches this structure both by itself and after a learned potential has taken the relaxation's first steps. No distortion of lower symmetry was looked for, except any that an order of spins or orbitals brings, so the crystal may be unstable against one.", "Another state ties with parallel spins, which are shown by convention.", "The crystal's relaxation moved far from the starting structure.", "Through its 8 F, Ag1 shares faces with 8 Ag, edges with 4 Zn, and corners with 8 Ag. Through its 8 F, Ag2 shares faces with 6 Ag and 2 Zn, edges with 4 Ag, and corners with 6 Ag and 2 Zn. Through its 8 F, Zn shares faces with 8 Ag, edges with 4 Ag, and corners with 8 Ag.", "The magnetic order is undecided, since the lowest states are too close to rank with confidence.", "The gap depends on the order: in r²SCAN and on the same k-points, another state, with opposed spins and no net moment, has a gap that is 0.09 eV wider.", "The band gap runs from the top of the valence bands at Γ in the majority spin to the bottom of the conduction bands at the zone-boundary point k = (0, 0, 1) in the other. The least direct gap within one spin lies at the zone-boundary point k = (0, 0, 1). Here k is in the reciprocal axes of the conventional cell.", "Without a U, the gap in r²SCAN of a compound with moments on an open d shell can be several times too narrow."]}, "run_times": {"relaxation_and_ground_state": ["The learned potential PET-MAD, first guess at the structure, which DFT may not use (14 atoms): 14 s on 4 vCPUs (Intel Xeon).", "r²SCAN single point, 8 runs (14 atoms): from 10 s (108 k-points, light settings) to 30 s (192 k-points, spin-polarised) on 4 vCPUs (AMD EPYC), summing to 2.4 min.", "r²SCAN single point, 11 runs (spin-polarised): from 10 s (14 atoms, 192 k-points, light settings) to 72 s (28 atoms, 108 k-points, light settings) on 16 vCPUs (AMD EPYC), summing to 4.9 min.", "r²SCAN relaxation, 3 runs (14 atoms, spin-polarised): from 8 s (4×4×4 k-mesh, 2 steps) to 26 s (45 k-points, 14 steps) on 16 vCPUs (AMD EPYC), summing to 49 s.", "r²SCAN single point with band energies, 2 runs (14 atoms, 192 k-points, spin-polarised): 16 s (bands at 17 k-points) and 31 s (bands at 128 k-points) on 16 vCPUs (AMD EPYC).", "Together these used 1.9 vCPU-hours."]}}